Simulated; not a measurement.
{"formula": "Ca3NiTiO6", "space_group": "R-3c", "property": "band gap and magnetic moments under pressure", "method": {"name": "r²SCAN+U (U = 2.4 eV on Ni and 1.4 eV on Ti), from cells of slightly less and more volume with the shape and atoms relaxed, at 0 K", "program": "dft", "known_error": "In our tests of r²SCAN on nine mostly stiff crystals without moments, the gap's dE/d ln V was on average 1.0 eV from the measured one and its dE/dP 7 meV per GPa, though a soft crystal's error per GPa can be many times that, and those tests say nothing of a magnet's slopes."}, "notes": ["The remaining notes are on the crystal's structure and ground state.", "In our tests on oxides of divalent Mn or Ni, the gap in r²SCAN with a U was mostly too narrow, by up to 1.8 eV.", "r²SCAN+U can choose the wrong magnetic order, or give one to a crystal that really has none."], "caution": "Some of these results are doubtful; see the notes after them.", "values": {"gap_slope_with_pressure_meV_per_GPa": 1.0, "gap_slope_with_log_volume_eV": -0.12, "least_direct_gap_slope_with_log_volume_eV": -0.54, "log_moment_slope_with_log_volume": 0.0, "hydrostatic_bulk_modulus_GPa": 121}, "structure": {"cell": {"a": 9.265, "c": 10.594}, "sites": [["Ca", "18e", 0.3568, 0, 0.25], ["Ni", "6a", 0, 0, 0.25], ["Ti", "6b", 0, 0, 0], ["O", "36f", 0.0315, 0.1827, 0.3897]], "relaxed_in": "r²SCAN+U (U = 2.4 eV on Ni and 1.4 eV on Ti)", "starting_structure": "a calculated one from the Materials Project"}, "ground_state": {"method": "r²SCAN+U", "program": "dft", "energy_above_hull_meV_per_atom": 68, "band_gap_eV": 3.38, "magnetic_order": "ferromagnetic", "kind_of_order_is_decided_in_this_method": false}, "notes_on_the_results": {"notes": ["With 2% less and more volume (steps of 0.02 in ln V), and the shape and atoms relaxed, in the same magnetic order, the pressure changes by +2.54 and −2.28 GPa, which is a bulk modulus of 121 GPa. Each 1% of volume changes a by 0.37% and c by 0.26%.", "The r²SCAN+U gap changes by +3 meV when squeezed and by −2 meV when stretched, so dE/d ln V is −0.12 eV and dE/dP is 1.0 meV per GPa.", "The least direct gap changes by +9 meV when squeezed and by −13 meV when stretched, so its dE/d ln V is −0.54 eV and its dE/dP is 4.5 meV per GPa.", "The integral of the spin density's size, which is 0.19 μB per atom, changes by −0.01% when squeezed and by +0.01% when stretched, so d ln m/d ln V is 0.00. The net moment doesn't change.", "A slope of under 1 eV in the volume is within the method's error, so even its sign is unsure.", "The remaining notes are on the crystal's structure and ground state.", "The magnetic order is undecided, since the lowest states are too close to rank with confidence."]}, "run_times": {"this_property": ["r²SCAN+U relaxation in a fixed cell, 5 runs (22 atoms, 175 k-points, spin-polarised): from 17 s (1 step) to 31 s (4 steps) on 16 vCPUs (AMD EPYC), summing to 2.1 min.", "r²SCAN+U single point with band energies, 3 runs (22 atoms, 175 k-points, bands at 32 k-points, spin-polarised): 21 to 25 s each on 16 vCPUs (AMD EPYC), summing to 68 s.", "Together these used 51 vCPU-minutes."]}}